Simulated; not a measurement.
{"formula": "CsAlH4", "space_group": "Pnma", "property": "quasiparticle band gap", "method": {"name": "G₀W₀ from r²SCAN, without phonons or spin–orbit coupling, but for the values that name the coupling", "program": "dft", "known_error": "In our tests on 11 crystals to which it gave over 7 eV, G₀W₀ from r²SCAN missed the measured band gap by 0.45 eV on average and by up to 0.9, and was too wide in all five oxides and too narrow in three of four fluorides."}, "notes": ["For the gap with spin–orbit coupling, each band edge is moved as the coupling moves it in r²SCAN.", "Excitons absorb light below this gap: by some tens of meV in a covalent semiconductor, by up to several tenths of an eV in an oxide, and by 1 to 4 eV where molecular ions or separate groups, such as NO₂⁻ or VO₄³⁻, hold them.", "The DFT code gives the quasiparticle levels, and our own scripts extrapolate them in plane waves and k-points and interpolate them onto a denser mesh of k-points.", "Coordinates of k are in the reciprocal axes of the conventional cell."], "structure": {"cell": {"a": 9.949, "b": 6.029, "c": 7.882}, "sites": [["Cs", "4c", 0.1809, 0.25, 0.1621], ["Al", "4c", 0.065, 0.25, 0.6847], ["H", "4c", 0.1902, 0.25, 0.5521], ["H", "4c", 0.4194, 0.25, 0.9088], ["H", "8d", 0.0785, 0.0324, 0.8064]], "relaxed_in": "r²SCAN", "starting_structure": "a calculated one from the Materials Cloud three-dimensional crystals database, as copied in the data set Massive Atomic Diversity"}, "values": {"band_gap_eV": 8.17, "gap_type": "indirect", "valence_top_at": "near k = (0, 0.25, 0.31)", "conduction_bottom_at": "zone-boundary point k = (0, 0, 0.5)", "least_direct_gap_eV": 8.23, "least_direct_gap_at": "Γ", "numerical_error_eV": 0.06, "quasiparticle_weight_at_valence_top": 0.79, "quasiparticle_weight_at_conduction_bottom": 0.85, "gap_between_the_same_states_in_r²SCAN_eV": 5.53, "gap_between_the_same_states_with_bare_exchange_eV": 12.9, "band_gap_with_spin_orbit_eV": 8.17, "gap_type_with_spin_orbit": "indirect, but nearly direct", "least_direct_gap_with_spin_orbit_eV": 8.23}, "ground_state": {"method": "r²SCAN", "program": "dft", "energy_above_hull_meV_per_atom": 0, "band_gap_eV": 5.51, "magnetic_order": "none"}, "notes_on_the_results": {"notes": ["On 16 k-points, with the screening and the empty bands cut off at 100 eV, G₀W₀'s gap is an unconverged 7.98 eV. Extrapolating the mesh, from 8 and 16 points, changes that by −0.01 eV. Extrapolating the basis, by runs with harder PAW files and cutoffs of up to 260 eV on a coarser mesh, and by a remainder that is fitted to higher cutoffs in small cells, changes it by +0.19 eV. An edge lies between the mesh's points, where the correction is interpolated. The numerical error is about ±0.06 eV, mostly from the basis.", "Spin–orbit coupling changes r²SCAN's gap by under 0.02 eV."]}, "run_times": {"this_property": ["G₀W₀@r²SCAN quasiparticle energies with their ground state, 3 runs (24 atoms): from 37 s (2 k-points, 1,105 bands, 100 eV screening cutoff) to 2.3 min (8 k-points, 1,105 bands, 100 eV screening cutoff) on 4 vCPUs (Intel Xeon), summing to 4.9 min.", "G₀W₀@r²SCAN quasiparticle energies with their ground state, 2 runs (24 atoms): 49 s (2 k-points, 2,323 bands, 165 eV screening cutoff) and 73 s (16 k-points, 1,105 bands, 100 eV screening cutoff) on 16 vCPUs.", "G₀W₀@r²SCAN quasiparticle energies with their ground state (24 atoms, 2 k-points, 4,548 bands, 260 eV screening cutoff): 98 s on 60 vCPUs (Intel Xeon).", "r²SCAN single point with band energies, 2 runs (24 atoms, 24 k-points, bands at 2 k-points): 10 to 16 s each on 4 vCPUs (Intel Xeon).", "r²SCAN+SOC single point with band energies (24 atoms, 24 k-points, with a search for the band edges over many further k-points): 20 s on 16 vCPUs (Intel Xeon).", "Together these used 2.6 vCPU-hours."]}}